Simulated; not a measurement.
{"formula": "Ba3CaAg4", "space_group": "P4/mmm", "property": "relaxed structure and formation energy", "method": {"name": "r²SCAN", "program": "dft", "known_error": "On alloys and other crystals with few anions or none in our tests, it missed measured formation enthalpies by 0.05 eV per atom and volumes by 1.5% on average. Its competing phases and elements may have used any of our builds. Put on one zero, their energies agreed within 0.13 meV per atom in nine of ten, but about one magnetic run in fifty ended in another state."}, "notes": ["A learned potential took the relaxation's first steps, and DFT finished it. No distortion of lower symmetry was looked for, except any that an order of spins or orbitals brings, so the crystal may be unstable against one.", "The hull is built from a list of measured and predicted phases of these elements, in the same method. Most of those were relaxed by a learned potential and then loosely by DFT, which in a few left the potential's cell as it was.", "In our tests the cohesive energies of 22 transition metals missed by 0.4 eV per atom on average, and a compound carries its elements' errors in proportion.", "The states at the Fermi level are averaged over about 0.1 eV.", "A label such as Ba1 counts that element's sites, in the structure's order.", "The formation energy is relative to bcc Ba, fcc Ca and fcc Ag.", "Our list of phases has no other structure of this formula, so none was compared."], "values": {"formation_energy_eV_per_atom": -0.236, "energy_above_hull_meV_per_atom": 40, "cohesive_energy_eV_per_atom": 2.7, "band_gap_eV": 0.0, "states_at_fermi_level_per_eV_per_atom": 0.79, "unenhanced_sommerfeld_coefficient_mJ_per_K2_per_mol_of_atoms": 1.87, "density_g_per_cm3": 5.8, "volume_Å3_per_atom": 31.6, "magnetic_order": "none", "dimensions_of_bonding": 3, "is_polar": false, "nearest_neighbours_Å": {"Ag–Ag": 3.0, "Ca–Ag": 3.19, "Ba–Ag": 3.5}, "neighbours": {"Ba1": "8 Ag at 3.50 Å and 4 Ba at 3.99 Å", "Ba2": "8 Ag (4 at 3.51 and 4 at 3.63 Å), 1 Ca at 3.79 Å and 4 Ba at 3.99 Å", "Ca": "8 Ag at 3.19 Å and 2 Ba at 3.79 Å", "Ag1": "8 Ba (4 at 3.50 and 4 at 3.51 Å)", "Ag2": "1 Ag at 3.00 Å, 4 Ca at 3.19 Å and 4 Ba at 3.63 Å"}, "shortest_distances_of_other_pairs_Å": {"Ca–Ca": 3.99}, "lowest_mixture_of_other_formulas": [{"formula": "BaAg", "space_group": "Pnma", "share_of_atoms": 0.75, "formation_energy_eV_per_atom": -0.267, "structure_is_from": "the Materials Project"}, {"formula": "CaAg", "space_group": "Cmcm", "share_of_atoms": 0.25, "formation_energy_eV_per_atom": -0.306, "structure_is_from": "the Materials Project"}], "energy_above_that_mixture_meV_per_atom": 40}, "structure": {"cell": {"a": 3.987, "c": 15.903}, "sites": [["Ba", "1a", 0, 0, 0], ["Ba", "2g", 0, 0, 0.2614], ["Ca", "1b", 0, 0, 0.5], ["Ag", "2h", 0.5, 0.5, 0.1304], ["Ag", "2h", 0.5, 0.5, 0.4056]], "relaxed_in": "r²SCAN", "before_relaxation": {"source": "a calculated one from the Alexandria database", "space_group": "P4/mmm", "cell": {"a": 4.023, "c": 16.076}, "sites": [["Ba", "1a", 0, 0, 0], ["Ba", "2g", 0, 0, 0.2618], ["Ca", "1b", 0, 0, 0.5], ["Ag", "2h", 0.5, 0.5, 0.1309], ["Ag", "2h", 0.5, 0.5, 0.4046]]}}, "notes_on_the_results": {"notes": ["No lower state came from starting with parallel or opposed spins. The first, coarse run had moments, which died in the relaxation."]}, "run_times": {"relaxation_and_ground_state": ["The learned potential PET-MAD, first guess at the structure, which DFT may not use (8 atoms): 10 s on 4 vCPUs (AMD EPYC).", "r²SCAN single point, 10 runs (8 atoms): from 8 s (243 k-points, light settings) to 25 s (243 k-points, spin-polarised, light settings) on 4 vCPUs (AMD EPYC), summing to 2.7 min.", "r²SCAN single point, 4 runs (16 atoms, spin-polarised, light settings): from 12 s (100 k-points) to 18 s (128 k-points) on 16 vCPUs (AMD EPYC), summing to 60 s.", "r²SCAN relaxation, 2 runs (8 atoms, 196 k-points, spin-polarised, 5 steps): 16 to 17 s each on 16 vCPUs (AMD EPYC).", "r²SCAN single point with band energies (8 atoms, 196 k-points, bands at 111 k-points): 9 s on 16 vCPUs (AMD EPYC).", "Together these used 39 vCPU-minutes."]}}